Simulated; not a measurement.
{"formula": "ZnInGaO4", "crystal": "ordered InGaZnO4", "space_group": "R3m", "property": "how much a point defect lowers the lattice thermal conductivity", "of": {"defect": "Au on Ga's site", "site": "3a (0, 0, 0.4313)", "charge": 0, "unpaired_electrons": 0, "guest's_distance_from_that_site_in_r²SCAN_Å": 0.33, "masses_amu": {"Au": 197.0, "Ga": 69.7}, "1e20_per_cm3_as_percent_of_the_atoms": 0.12}, "series": ["Defects on Ga's site in ordered InGaZnO4, at a charge of 0, as scatterers of heat", "Au on Ga's site in ordered InGaZnO4, at each charge, as a scatterer of heat", "Au on Ga's site in different crystals, at a charge of 0, as a scatterer of heat"], "method": {"programs": "VASP 6.6.1 for the forces, phono3py 4.13 for three-phonon scattering and the Boltzmann equation, FourPhonon 1.3 for four-phonon scattering, and our own scripts for the sum over the three lowest branches, isotope scattering (by Tamura's formula), relaxations, force constants and T-matrix", "steps": ["The defect's spin and starting structure were taken from a separate search of ours in VASP, among several structures.", "It was relaxed in r²SCAN in supercells of 63 and 175 sites, and from r²SCAN's structure in HSE06 and in PBEsol in 63, each at that method's own lattice constants. Its distances and stretching constants are given for the large supercell in r²SCAN, and for the small one in the other two.", "In each of those, force constants were calculated for the guest and its first neighbours, and for any far-moved or spin-bearing atoms and their neighbours, by moves of ±0.02 Å, with symmetry used for equivalent atoms. In r²SCAN's small supercell that was done for the nearest 15 atoms, out to about the second neighbours, and every method takes the outer ones' part from there. HSE06 and PBEsol take the change from the small supercell to the large one from r²SCAN. Further out, to about 9 Å, the change in the force constants comes from the defect's strain and the pure crystal's third-order constants.", "Each phonon's rate of scattering is the T-matrix's, which holds to all orders for one defect in an endless crystal (after Mingo and others, 2010). It's averaged over the defect's orientations, multiplied by the concentration, and added to the phonon's other rates. A rate that is given for a frequency is a weighted mean over the phonons within about 12% of it, each scaled to it as the fourth power (or within about 20% and as the square, for the pure crystal's). So near a sharp resonance it can be far from the rate at that very frequency. Mass and bonds interfere, so their separate parts don't add up to the whole. A resonance here is a frequency at which one scattering channel's phase shift rises through an odd multiple of π/2, where that channel scatters as strongly as it can. It may be sharp or very broad, and is counted only if the shift goes on by at least 0.1π before it falls back. The shifts are found with the crystal's spectrum smoothed over about 0.2% of its highest frequency, so a resonance that needs a sharper feature of that spectrum, such as a flat band's edge, isn't counted. In 200 tests on coarser grids of frequencies and wavevectors, 96% gave the same result within 3%. In the others the lowest resonance moved by up to 60%, or was found on only one grid.", "The pure crystal was relaxed in each method, at 0 K and with no thermal expansion. HSE06's was relaxed in r²SCAN with the hybrid's change in the forces and stress added, as found in a supercell of 63 atoms.", "Its harmonic force constants come from moving each atom by ±0.02 Å, in r²SCAN in a supercell of 224 atoms. HSE06's and PBEsol's are those, plus the method's own difference from r²SCAN in 63 atoms. Each supercell has one k-point, away from Γ, and a cutoff of 420 eV. The dipoles' long-range part has VASP's Born charges in PBEsol, and the electronic permittivity in r²SCAN from our DFT code. It's multiplied by 1.07 in HSE06 and 0.89 in PBEsol, as fitted to their distant force constants.", "Its third- and fourth-order constants were fitted to the forces in small, randomly shaken supercells, in r²SCAN and in PBEsol. HSE06 has no fit of its own. It takes r²SCAN's, with the third order multiplied by 0.97, the ratio of the two methods' cubic forces in one shaken supercell.", "The conductivity is the lattice's alone, with three-phonon, four-phonon and natural isotope scattering, and is a mean over directions unless one is named. Relaxation times were summed over a mesh of 4,761 wavevectors, except in the three lowest branches, which our own script summed over 6,000 distinct ones that crowd towards Γ. There the three- and four-phonon rates are interpolated, with the three-phonon ones near Γ calculated on meshes two and four times as fine. For longer waves than were calculated, both are taken to fall as the square of the frequency. What the full solution of the Boltzmann equation adds to the relaxation times' result was taken from a mesh of 729 wavevectors, and the tunnelling between branches was added."], "known_error": "This method missed our pass mark against measurements at 300 K. For 11 impurities that give few free carriers, r²SCAN's added thermal resistivity is typically off by a factor of 1.6, either way, where the mark was 1.5. The worst three are off by 2.5 to 3, and the conductivity itself typically by 22%. Of 21 pairs of their samples that differ clearly, 15 are in the right order. A twelfth impurity gave no result. No oxide is in that check. The change in the force constants is cut off beyond the nearest atoms, in every method alike. Against r²SCAN's own forces for a frozen sound wave, on ten dopants, that put the bonds' part of the scattering off by about 10% in the middle of the acoustic band, and by a typical factor of 1.5 (2.7 at worst) at the lowest frequencies tested, either way. Against published calculations of 12 defects, r²SCAN's added resistivity is within 40% for nine. For three shallow dopants it's about two to four times smaller than theirs, which we haven't explained."}, "results": {"r²SCAN": {"mean_conductivity_at_300_K_W_per_m_K": {"pure": 24.6, "1e17 per cm³": 24.6, "1e18 per cm³": 24.4, "1e19 per cm³": 23.0, "1e20 per cm³": 17.4, "1e21 per cm³": 9.51}, "defects_per_cm3_that_lower_it_by": {"a tenth": 1.7e+19, "half": 4.2e+20}, "with_1e20_defects_per_cm3": {"fall_at_300_K_percent": 29, "added_thermal_resistivity_at_300_K_m_K_per_kW": 17, "conductivity_at_300_K_with_part_of_the_scattering_W_per_m_K": {"the change of mass alone": 21.0, "the change of the bonds alone": 21.0}, "other_conductivities_W_per_m_K": {"across c, at 300 K": {"pure": 27.8, "with_defects": 18.9}, "along c, at 300 K": {"pure": 18.2, "with_defects": 14.3}, "at 200 K": {"pure": 43.5, "with_defects": 26.9}, "at 400 K": {"pure": 17.2, "with_defects": 13.1}, "at 600 K": {"pure": 10.6, "with_defects": 8.74}, "with boundaries that limit free paths to 20 nm, at 300 K": {"pure": 5.76, "with_defects": 4.67}, "with boundaries that limit free paths to 100 nm, at 300 K": {"pure": 10.4, "with_defects": 7.27}, "with boundaries that limit free paths to 1000 nm, at 300 K": {"pure": 17.0, "with_defects": 11.0}}, "below_which_half_of_the_heat_is_carried_by_relaxation_times_at_300_K": {"frequency_THz": {"pure": 1.7}, "free_path_nm": {"pure": 180}}, "mean_scattering_rates_of_phonons_at_300_K_per_ns": {"0.5 THz": {"by_the_defects": 0.042, "by_their_mass_alone": 0.02, "by_their_bonds_alone": 0.017, "in_the_pure_crystal": 1.8}, "1 THz": {"by_the_defects": 1.1, "by_their_mass_alone": 0.38, "by_their_bonds_alone": 0.26, "in_the_pure_crystal": 8.0}, "1.5 THz": {"by_the_defects": 50, "by_their_mass_alone": 2.7, "by_their_bonds_alone": 1.5, "in_the_pure_crystal": 21}, "2 THz": {"by_the_defects": 53, "by_their_mass_alone": 9.5, "by_their_bonds_alone": 11, "in_the_pure_crystal": 37}, "3 THz": {"by_the_defects": 58, "by_their_mass_alone": 20, "by_their_bonds_alone": 55, "in_the_pure_crystal": 130}, "4 THz": {"by_the_defects": 66, "by_their_mass_alone": 43, "by_their_bonds_alone": 49, "in_the_pure_crystal": 170}}}, "lowest_resonance": {"frequency_THz": 1.7}, "the_guest's_neighbours": [{"to": "2 O", "distance_Å": 2.0, "stretching_constant_eV_per_Å2": 13.9}, {"to": "2 O", "distance_Å": 2.04, "stretching_constant_eV_per_Å2": 10.6}, {"to": "1 O", "distance_Å": 2.41, "stretching_constant_eV_per_Å2": 1.3}], "Ga's_neighbours_in_the_pure_crystal": [{"to": "3 O", "distance_Å": 1.92, "stretching_constant_eV_per_Å2": 7.7}, {"to": "1 O", "distance_Å": 1.95, "stretching_constant_eV_per_Å2": 5.6}, {"to": "1 O", "distance_Å": 1.97, "stretching_constant_eV_per_Å2": 5.3}], "principal_stiffnesses_against_moving_that_atom_alone_eV_per_Å2": {"Au": [7.4, 29.9, 36.2], "Ga in the pure crystal": [17.6, 20.7, 20.7]}}, "HSE06": {"mean_conductivity_at_300_K_W_per_m_K": {"pure": 25.5, "1e17 per cm³": 25.5, "1e18 per cm³": 25.3, "1e19 per cm³": 23.8, "1e20 per cm³": 18.1, "1e21 per cm³": 10.1}, "defects_per_cm3_that_lower_it_by": {"a tenth": 1.7e+19, "half": 4.4e+20}, "with_1e20_defects_per_cm3": {"fall_at_300_K_percent": 29, "added_thermal_resistivity_at_300_K_m_K_per_kW": 16, "conductivity_at_300_K_with_part_of_the_scattering_W_per_m_K": {"the change of mass alone": 21.6, "the change of the bonds alone": 21.8}, "other_conductivities_W_per_m_K": {"across c, at 300 K": {"pure": 28.7, "with_defects": 19.6}, "along c, at 300 K": {"pure": 19.1, "with_defects": 15.0}, "at 200 K": {"pure": 44.8, "with_defects": 27.8}, "at 400 K": {"pure": 17.8, "with_defects": 13.5}, "at 600 K": {"pure": 11.0, "with_defects": 9.09}, "with boundaries that limit free paths to 20 nm, at 300 K": {"pure": 5.88, "with_defects": 4.81}, "with boundaries that limit free paths to 100 nm, at 300 K": {"pure": 10.7, "with_defects": 7.52}, "with boundaries that limit free paths to 1000 nm, at 300 K": {"pure": 17.4}}, "below_which_half_of_the_heat_is_carried_by_relaxation_times_at_300_K": {"frequency_THz": {"pure": 1.7}, "free_path_nm": {"pure": 180}}, "mean_scattering_rates_of_phonons_at_300_K_per_ns": {"0.5 THz": {"by_the_defects": 0.036, "by_their_mass_alone": 0.019, "by_their_bonds_alone": 0.014, "in_the_pure_crystal": 1.7}, "1 THz": {"by_the_defects": 0.91, "by_their_mass_alone": 0.35, "by_their_bonds_alone": 0.21, "in_the_pure_crystal": 8.2}, "1.5 THz": {"by_the_defects": 47, "by_their_mass_alone": 2.5, "by_their_bonds_alone": 1.2, "in_the_pure_crystal": 20}, "2 THz": {"by_the_defects": 42, "by_their_mass_alone": 8.8, "by_their_bonds_alone": 8.0, "in_the_pure_crystal": 35}, "3 THz": {"by_the_defects": 56, "by_their_mass_alone": 18, "by_their_bonds_alone": 50, "in_the_pure_crystal": 120}, "4 THz": {"by_the_defects": 66, "by_their_mass_alone": 44, "by_their_bonds_alone": 44, "in_the_pure_crystal": 170}}}, "lowest_resonance": {"frequency_THz": 1.7}, "the_guest's_neighbours": [{"to": "2 O", "distance_Å": 1.98, "stretching_constant_eV_per_Å2": 15.0}, {"to": "2 O", "distance_Å": 2.01, "stretching_constant_eV_per_Å2": 12.0}, {"to": "1 O", "distance_Å": 2.41, "stretching_constant_eV_per_Å2": 1.1}], "Ga's_neighbours_in_the_pure_crystal": [{"to": "3 O", "distance_Å": 1.91, "stretching_constant_eV_per_Å2": 7.0}, {"to": "2 O", "distance_Å": 1.96, "stretching_constant_eV_per_Å2": 4.8}], "principal_stiffnesses_against_moving_that_atom_alone_eV_per_Å2": {"Au": [7.6, 31.9, 39.3], "Ga in the pure crystal": [17.0, 20.2, 20.2]}}, "PBEsol": {"mean_conductivity_at_300_K_W_per_m_K": {"pure": 23.3, "1e17 per cm³": 23.3, "1e18 per cm³": 23.1, "1e19 per cm³": 21.7, "1e20 per cm³": 16.3, "1e21 per cm³": 8.74}, "defects_per_cm3_that_lower_it_by": {"a tenth": 1.7e+19, "half": 3.9e+20}, "with_1e20_defects_per_cm3": {"fall_at_300_K_percent": 30, "added_thermal_resistivity_at_300_K_m_K_per_kW": 18, "conductivity_at_300_K_with_part_of_the_scattering_W_per_m_K": {"the change of mass alone": 19.9, "the change of the bonds alone": 19.3}, "other_conductivities_W_per_m_K": {"across c, at 300 K": {"pure": 26.2, "with_defects": 17.8}, "along c, at 300 K": {"pure": 17.5, "with_defects": 13.4}, "at 200 K": {"pure": 41.0, "with_defects": 25.0}, "at 400 K": {"pure": 16.3, "with_defects": 12.3}, "at 600 K": {"pure": 10.2, "with_defects": 8.36}, "with boundaries that limit free paths to 20 nm, at 300 K": {"pure": 5.48, "with_defects": 4.49}, "with boundaries that limit free paths to 100 nm, at 300 K": {"pure": 9.81, "with_defects": 7.0}, "with boundaries that limit free paths to 1000 nm, at 300 K": {"pure": 16.0, "with_defects": 10.4}}, "below_which_half_of_the_heat_is_carried_by_relaxation_times_at_300_K": {"frequency_THz": {"pure": 1.6}, "free_path_nm": {"pure": 190}}, "mean_scattering_rates_of_phonons_at_300_K_per_ns": {"0.5 THz": {"by_the_defects": 0.052, "by_their_mass_alone": 0.022, "by_their_bonds_alone": 0.023, "in_the_pure_crystal": 1.9}, "1 THz": {"by_the_defects": 2.3, "by_their_mass_alone": 0.42, "by_their_bonds_alone": 0.36, "in_the_pure_crystal": 8.4}, "1.5 THz": {"by_the_defects": 52, "by_their_mass_alone": 3.0, "by_their_bonds_alone": 3.3, "in_the_pure_crystal": 22}, "2 THz": {"by_the_defects": 38, "by_their_mass_alone": 11, "by_their_bonds_alone": 71, "in_the_pure_crystal": 40}, "3 THz": {"by_the_defects": 60, "by_their_mass_alone": 29, "by_their_bonds_alone": 54, "in_the_pure_crystal": 120}, "4 THz": {"by_the_defects": 60, "by_their_mass_alone": 36, "by_their_bonds_alone": 42, "in_the_pure_crystal": 190}}}, "lowest_resonance": {"frequency_THz": 1.3}, "the_guest's_neighbours": [{"to": "1 O", "distance_Å": 1.99, "stretching_constant_eV_per_Å2": 14.6}, {"to": "1 O", "distance_Å": 2.0, "stretching_constant_eV_per_Å2": 13.7}, {"to": "2 O"}, {"to": "1 O", "distance_Å": 2.38, "stretching_constant_eV_per_Å2": 1.4}], "Ga's_neighbours_in_the_pure_crystal": [{"to": "3 O", "distance_Å": 1.91, "stretching_constant_eV_per_Å2": 6.9}, {"to": "1 O", "distance_Å": 1.96, "stretching_constant_eV_per_Å2": 5.1}, {"to": "1 O", "distance_Å": 1.97, "stretching_constant_eV_per_Å2": 4.8}], "principal_stiffnesses_against_moving_that_atom_alone_eV_per_Å2": {"Au": [6.7, 29.1, 36.1], "Ga in the pure crystal": [16.3, 19.0, 19.0]}}}, "structure": {"host": {"cell_in_Å": {"r²SCAN": {"a": 3.317, "c": 25.809}, "HSE06": {"a": 3.313, "c": 25.837}, "PBEsol": {"a": 3.317, "c": 25.791}}, "sites_in_r²SCAN": [["Zn", "3a", 0.0, 0.0, -0.0004], ["In", "3a", 0.0, 0.0, 0.2153], ["Ga", "3a", 0.0, 0.0, 0.4313], ["O", "3a", 0.0, 0.0, 0.0973], ["O", "3a", 0.0, 0.0, 0.3548], ["O", "3a", 0.0, 0.0, 0.507], ["O", "3a", 0.0, 0.0, 0.9232]], "starting_structure": "a calculated one from the Materials Project"}, "the_guest's_place_in_r²SCAN_as_fractions_of_the_cell": [0.886, 0.943, 0.431], "nearby_atoms_in_r²SCAN_in_Å_from_the_guest_with_x_along_a_and_y_in_the_plane_of_a_and_b": [["Au", 0.0, 0.0, 0.0], ["O", 0.17, 0.1, 1.99], ["O", 0.14, 0.08, -2.0], ["O", -1.55, 1.32, -0.04], ["O", 0.37, -2.0, -0.04], ["O", 2.09, 1.2, -0.11], ["Ga", -3.08, 0.17, 0.02], ["Ga", -1.39, -2.75, 0.02], ["Zn", -1.47, 1.2, -2.52], ["Zn", 0.31, -1.88, -2.52], ["Zn", 1.94, 1.12, -2.41], ["Ga", 2.05, -2.78, 0.02], ["Ga", -1.38, 3.16, 0.02], ["O", -3.04, -1.76, 0.02]]}, "notes": {"on all the methods": ["These values are for this defect alone, spread at random, with no clusters or precipitates. The higher concentrations may be far more than the crystal can dissolve.", "Spin–orbit coupling is left out.", "In r²SCAN, the added resistivity at 1e20 per cm³ changes by 0.13% without the finest mesh of wavevectors, by relaxation times, and by 0.77% if the second neighbours' own force constants come from the strain alone.", "The real material's atoms are disordered, which scatters phonons strongly. This ordered model conducts much better, so a defect lowers its conductivity by a larger share.", "The pure crystal's own force constants and scattering rates were calculated once beforehand, in 1,491 core-hours, which the runs below leave out."]}, "run_times": ["r²SCAN relaxation in VASP, 2 runs (63 atoms): 565 to 1,578 s each on 16 vCPUs (AMD EPYC).", "r²SCAN force constants in VASP, 2 runs (63 atoms): 2,303 to 3,193 s each on 16 vCPUs (AMD EPYC).", "the change in the force constants, and the supercell's stability, 4 runs: 2 s each on 4 vCPUs (AMD EPYC, Intel Xeon).", "r²SCAN relaxation in VASP, 2 runs (175 atoms): 1,586 to 1,759 s each on 32 vCPUs (AMD EPYC).", "r²SCAN force constants in VASP, 5 runs (175 atoms): 1,997 to 4,127 s each on 32 vCPUs (AMD EPYC, Intel Xeon).", "the T-matrix, and the Boltzmann equation in phono3py, 3 runs: 159 to 272 s each on 16 vCPUs (AMD EPYC, Intel Xeon).", "the scattering's phase shifts, for any resonances, 3 runs: 76 to 92 s each on 16 vCPUs (AMD EPYC).", "HSE06 relaxation in VASP (63 atoms): 1,430 s on 16 vCPUs (AMD EPYC).", "HSE06 force constants in VASP, 5 runs (63 atoms): 2,040 to 2,492 s each on 16 vCPUs (AMD EPYC).", "PBEsol relaxation in VASP (63 atoms): 276 s on 16 vCPUs (AMD EPYC).", "PBEsol force constants in VASP (63 atoms): 1,455 s on 16 vCPUs (AMD EPYC)."]}